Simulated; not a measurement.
{"formula": "LaSb", "space_group": "Fm-3m", "property": "Seebeck coefficient against doping and temperature", "of": {"carriers": "electrons"}, "method": {"name": "Boltzmann equation at a constant relaxation time, on r²SCAN's bands with spin–orbit coupling and without rVV10", "program": "The DFT code and BoltzTraP2 26.3.1", "known_error": "In our tests on six undoped semimetals at 300 K, it had the wrong sign in four, and missed the measured coefficients by 9 to 177 μV/K. In later tests with the DFT code on ScAs and WSi₂, whose bands overlap by over 1 eV, it had the right signs, and missed their small coefficients by up to 7 μV/K. Our only test on a doped crystal whose bands overlap by over 0.1 eV in r²SCAN was Cu₃SbSe₄, which is really a semiconductor, and there it missed measured coefficients by up to 340 μV/K."}, "notes": ["BoltzTraP2 interpolated the bands from 361 k-points that symmetry leaves distinct, and misses further points near the edges by about 1 meV.", "Each mass is that of one parabolic band with as many electrons and the same conductivity or Seebeck coefficient. Those are of the electrons alone, and count the undoped crystal's own among them.", "While one sign of carrier conducts, the coefficient depends on how the relaxation time changes with energy, and not on its length. The second set of values has scattering in proportion to the density of states, which in doped crystals missed measurements by more, nearly always falling short, and sometimes had the wrong sign. Among undoped semimetals it had the measured sign in CoSi, NbP, NbAs, TaAs and ScAs, but on r²SCAN's bands not in Fe₂VAl.", "Doping only moves the Fermi level in the static crystal's bands, which is crude at 10²¹ per cm³. Phonon drag and polarons are left out, and whether the crystal can be so doped or so heated isn't calculated."], "caution": "Some of these results are doubtful; see the notes after them.", "values": {"net_doping_per_cm3": [1e+18, 1e+19, 1e+20, 1e+21], "seebeck_coefficient_microvolt_per_K": {"300 K": [-15, -15, -19, -22], "600 K": [-24, -25, -34, -42], "900 K": [-26, -27, -40, -61]}, "seebeck_coefficient_with_scattering_by_density_of_states_microvolt_per_K": {"300 K": [-7, -7, -10, -5], "600 K": [-13, -14, -18, -12], "900 K": [-19, -19, -22, -19]}, "conductivity_over_relaxation_time_1e18_per_ohm_m_s": {"300 K": [29, 29, 32, 82], "600 K": [31, 31, 33, 81], "900 K": [35, 35, 37, 81]}, "undoped_seebeck_coefficient_microvolt_per_K": {"300 K": -15, "600 K": -24, "900 K": -25}, "undoped_seebeck_coefficient_with_scattering_by_density_of_states_microvolt_per_K": {"300 K": -7, "600 K": -13, "900 K": -19}, "undoped_conductivity_over_relaxation_time_1e18_per_ohm_m_s": {"300 K": 29, "600 K": 31, "900 K": 35}, "undoped_carriers_of_each_sign_per_cm3": {"300 K": 1.2e+20, "600 K": 1.4e+20, "900 K": 1.8e+20}, "fermi_level_above_the_conduction_band_bottom_eV": {"300 K": [0.18, 0.18, 0.22, 0.51], "600 K": [0.17, 0.18, 0.21, 0.5], "900 K": [0.17, 0.18, 0.21, 0.49]}, "conductivity_mass_in_electron_masses": {"300 K": [0.19, 0.2, 0.21, 0.34], "600 K": [0.22, 0.22, 0.23, 0.35], "900 K": [0.24, 0.24, 0.26, 0.36]}, "seebeck_mass_in_electron_masses": {"300 K": [0.48, 0.49, 0.52, 0.72], "600 K": [0.52, 0.52, 0.54, 0.73], "900 K": [0.56, 0.57, 0.58, 0.74]}, "highest_power_factor_over_relaxation_time_1e10_W_per_m_K2_s": {"300 K": 4.0, "600 K": 15, "900 K": 30}, "doping_at_that_power_factor_per_cm3": {"300 K": 7e+20, "600 K": 1e+21, "900 K": 1e+21}, "seebeck_coefficient_at_that_power_factor_microvolt_per_K": {"300 K": -25, "600 K": -43, "900 K": -61}, "overlap_of_these_bands_eV": 0.37}, "structure": {"cell": {"a": 6.532}, "sites": [["La", "4a", 0, 0, 0], ["Sb", "4b", 0.5, 0.5, 0.5]], "relaxed_in": "r²SCAN+rVV10", "starting_structure": "a measured one from the Crystallography Open Database"}, "ground_state": {"method": "r²SCAN+rVV10", "program": "dft", "energy_above_hull_meV_per_atom": 0, "magnetic_order": "none"}, "notes_on_the_results": {"notes": ["The undoped crystal's own electrons and holes change the coefficient by 10 μV/K or more up to 10²⁰ per cm³ at 300 K, up to 10²⁰ at 600 K and up to 10²⁰ at 900 K, and the second set's often at heavier doping and lower temperature too. Those values hang on the overlap, and on giving electrons and holes the same relaxation time. r²SCAN can close a real gap. HSE06 gives these bands no gap.", "The bands have an overlap of 0.37 eV, against an overlap of 0.19 eV without spin–orbit coupling. A narrow gap or an overlap can change much with the method, and these results with it. r²SCAN puts empty f bands too low and filled ones too high, so these results would be unreliable if the narrow f bands of La lay near a band edge, which this calculation doesn't tell.", "Within 0.3 eV of their bottom, the conduction bands have minima at X (3 valleys). Valleys with a barrier of under 15 meV between them count as one.", "If the real crystal has a gap, even HSE06 may leave it too narrow or closed, since the structure was relaxed without one, which can move the bonds that set it.", "The undoped values hang on the overlap, and the coefficient above all on the assumption that electrons and holes have the same relaxation time.", "The highest power factor is sought among the dopings of 10¹⁷ to 10²¹ per cm³ that give the coefficient the carriers' own sign, and leave the Fermi level within 0.5 eV of the overlap. At 900 K it is still rising at one of those limits. At 300, 600 and 900 K its coefficient is under 100 μV/K in size, so the carriers' own conduction of heat would leave a poor thermoelectric.", "The remaining notes are on the crystal's structure and ground state.", "Spin–orbit coupling takes the ground state's density of states at the Fermi level from 0.07 to 0.10 per eV per atom."]}, "run_times": {"this_property": ["r²SCAN single point, 2 runs (2 atoms): 4 s (5×5×5 k-mesh) and 7 s (15×15×15 k-mesh) on 4 vCPUs (AMD EPYC).", "r²SCAN single point with band energies, 3 runs (2 atoms, 9×9×9 k-mesh): from 6 s (bands at 108 k-points) to 6 s (bands at 5 k-points) on 4 vCPUs (AMD EPYC), summing to 18 s.", "r²SCAN+SOC single point with band energies, 4 runs (2 atoms, 9×9×9 k-mesh): from 10 s (bands at 29 k-points) to 18 s (bands at 175 k-points) on 4 vCPUs (AMD EPYC), summing to 57 s.", "BoltzTraP2, band interpolation and Boltzmann transport (2 atoms, 5 bands, 361 irreducible k-points): 22 s on 4 vCPUs (AMD EPYC).", "BoltzTraP2, band interpolation and search for valleys (2 atoms, 5 bands, 361 irreducible k-points): 23 s on 4 vCPUs (AMD EPYC).", "Together these used 8.7 vCPU-minutes."]}}